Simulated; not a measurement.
{"formula": "BiCrO3", "space_group": "R-3c", "property": "orbital make-up of the electronic states", "method": {"name": "r²SCAN+U (U = 1 eV on Cr), with Löwdin's projections of the states", "program": "our DFT code", "known_error": "In our tests on eleven compounds of Cr to Ni, VASP's U, which acts on other orbitals than our DFT code's, gave the d states 1 to 9 points more of the valence edge, in one made the lowest empty state another band's, and moved the d states' centre up by up to 0.4 eV and the anion's p down by up to 0.6 in the five where those were compared, while another choice of orbitals often changes a share by 10 to 60% of itself."}, "notes": ["Our DFT code projects the states on free atoms' orbitals, made orthogonal by Löwdin's method, and our own script averages over energy, so counts and shares are approximate.", "A shell's centre is the mean energy of the middle 80% of its filled states, over all its element's atoms, and its marks are the means around their 10% and 90% points. Its count includes its share of the bonds, so a formally empty shell has one too.", "What a shell has below the lowest energy that is counted, as in the 2s bands of N, O and F, is left out, so its count can be short.", "Energies are from the valence-band top, and states are counted down to −12 eV, or −17 for Bi 6s. A shell may have gaps between its marks, so its centre is a mean and needn't be a level. Weight in a distant band can pull a mark far out, and the centre too.", "The U lowers the filled states of the shell that it acts on and raises the empty ones, so these figures depend on its size.", "The shares of the highest filled and the lowest empty state are means over any states that are degenerate with them. Those within 0.3 eV can differ, since a flatter band nearby can outweigh that state.", "The rest of the states lies in shells that aren't named, such as most elements' outer s, or in no orbital, as between the atoms. Most metals' empty p shells aren't projected on, so their neighbours' counts and shares take in part of that weight.", "These states are calculated without spin–orbit coupling, which would split Bi 6p.", "The remaining notes are on the crystal's structure and ground state.", "In our tests on oxides, the gap in r²SCAN with a U missed measured ones by 0.5 eV on average, and was about as often too wide as too narrow.", "With spin–orbit coupling a gap in r²SCAN+U is usually too narrow, so it needn't be nearer the real one than the gap without.", "r²SCAN+U can choose the wrong magnetic order, or give one to a crystal that really has none."], "caution": "The crystal's structure or ground state is in some doubt; see the notes after the results.", "values": {"filled_shells": {"Bi 6s": {"electrons_per_atom": 1.8, "centre_eV": -9.19, "lower_mark_eV": -10.7, "upper_mark_eV": -1.9}, "Bi 6p": {"electrons_per_atom": 1.3, "centre_eV": -4.54, "lower_mark_eV": -6.2, "upper_mark_eV": -1.5}, "Cr 3d": {"electrons_per_atom": 4.1, "centre_eV": -2.48, "lower_mark_eV": -5.5, "upper_mark_eV": -0.3}, "O 2p": {"electrons_per_atom": 5.0, "centre_eV": -3.54, "lower_mark_eV": -5.8, "upper_mark_eV": -1.2}}, "shares_within_0.3_eV_of_the_valence_band_top_percent": {"O 2p": 46, "Cr 3d": 45, "Bi 6s": 4, "Bi 6p": 2, "the rest": 3}, "shares_within_0.3_eV_of_the_conduction_band_bottom_percent": {"Bi 6p": 66, "Cr 3d": 13, "O 2p": 12, "Bi 6s": 1, "the rest": 8}, "shares_of_the_highest_filled_state_percent": {"O 2p": 61, "Cr 3d": 25, "Bi 6s": 8, "Bi 6p": 5, "the rest": 2}, "shares_of_the_lowest_empty_state_percent": {"Bi 6p": 70, "Cr 3d": 14, "O 2p": 9, "Bi 6s": 1, "the rest": 6}}, "structure": {"cell": {"a": 5.532, "c": 13.107}, "sites": [["Bi", "6a", 0, 0, 0.25], ["Cr", "6b", 0, 0, 0], ["O", "18e", 0.422, 0, 0.25]], "relaxed_in": "r²SCAN+U (U = 1 eV on Cr)", "starting_structure": "a calculated one from the Open Quantum Materials Database"}, "ground_state": {"method": "r²SCAN+U", "program": "our DFT code", "energy_above_hull_meV_per_atom": 48, "magnetic_order": "antiferromagnetic"}, "notes_on_the_results": {"notes": ["The remaining notes are on the crystal's structure and ground state.", "Another structure of this formula, one from the Materials Project in space group Pnma, lies 28 meV per atom below the crystal.", "Another structure of this formula, a measured one (COD 4004038) in space group C2/c, lies 28 meV per atom below the crystal."]}, "run_times": {"this_property": ["Our DFT code, r²SCAN+U single point with density of states (10 atoms, 6×6×6 k-mesh, 13×13×13 k-mesh for the density of states, spin-polarised): 45 s on 16 vCPUs (Intel Xeon)."]}}